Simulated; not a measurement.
{"property": "XPS core-level shifts at a defect", "host": "bixbyite Sc₂O₃", "formula": "Sc2O3", "space_group": "Ia-3", "defect": "N on a site of O next to Zr on a site of Sc", "symbol": "N_O–Zr_Sc(-2)", "charge": -2, "series": ["Core-level shifts of N in bixbyite Sc₂O₃", "Core-level shifts of Zr in bixbyite Sc₂O₃"], "method": "Every value is calculated by DFT, and not measured, in the plane-wave PAW program VASP 6.6.1. The cell has 160 sites, on a lattice from r²SCAN in our DFT code, with one mean-value k-point, a cutoff of 410 eV and the PAW files N, O, Sc_sv and Zr_sv. The start is the lowest state of this charge in an earlier search of many sites, shapes and spins, in r²SCAN and HSE06. Its relaxation is in the meta-GGA r²SCAN, as a closed shell. That state's bonds, charges and core levels are used to choose at most three atoms, within 5.5 Å of the defect. On that structure, r²SCAN, the screened hybrid HSE06 and the GGA PBEsol give each one's binding energy as the difference of two total energies (ΔSCF), without and with a whole core hole. Its electron leaves the cell, the valence electrons relax, and the atoms and the other core electrons are held. The hole has no spin, and there is no spin–orbit coupling. Such an energy holds a constant of the PAW file, so only its shift is given, from a reference in the same supercell. Our own code aligns each cell with the perfect one by its far atoms' core levels, and takes out the potential of a charged defect's images, as Kumagai and Oba's point charges (Phys. Rev. B 89, 195205) in the crystal's calculated static permittivity. Bader charges are from critic2, with the smooth valence density summed in the whole density's basins, so they can differ from all-electron ones. The warm-ups start from neutral atoms' density, which in a charged cell draws a harmless warning from VASP's mixer (BRMIX).", "definitions": "A positive shift is to a higher binding energy. It's that between two peaks of one sample, with one Fermi level, in the limit of few defects. A defect that moves the Fermi level also moves all the peaks together, which isn't counted. A charged defect's own potential is counted, with no screening by free carriers or by a nearby defect of the other sign. The initial-state part is from the Kohn–Sham core level in the ground state, and the screening part is the rest, which is negative where the electrons screen the hole better than at the reference. The final state is the one that an SCF with a closed shell reached, and there are no satellites, widths or intensities. Few atoms lie beside a dilute defect, so a shift doesn't show that its peak could be seen. A small v is a vacancy.", "lab_check": "This method missed its lab check, whose mark was a mean miss of 25%. On 36 shifts of a host's atom with one or two known bonds changed, r²SCAN's mean miss was 0.63 eV, or 56% of the measured shifts' mean size (59% in HSE06 and 52% in PBEsol). Of the 34 that were measured at 0.3 eV or more, it gave 33 the right sign and 1 almost no shift, but it gave the smaller shift of Si–H in silicon the wrong sign. All are lines of O, C, Si, Ge or As, so no metal's line was checked, and none was measured at a lone defect in a bulk crystal. They are of the same bond at a surface, at an interface or in a film, where its strain, screening and charge differ. Our shift was too large in 13 of the 14 where our defect was charged (mostly O–H), and too small in 15 of the 22 where it was neutral. On 6 shifts between two forms of a guest, mostly in heavily doped or implanted samples, r²SCAN's mean miss was 2.55 eV (89%), with every sign right. Most of that miss is from two shifts in SiO₂ between forms of opposite charge, which it made about 2.5 times too large.", "known_error": "In our tests in r²SCAN, a cell about twice as large moved 35 shifts at 16 charged defects by a mean 0.02 eV (1.5% of their mean size) and at most 0.08, and 12 shifts at 6 neutral ones by a mean 0.04 eV (6%) and at most 0.15, at a deep defect in silicon. A cutoff of 600 eV with harder PAW files for the light elements moved 20 shifts by a mean 0.01 eV (0.7%). Like atoms' core levels in the perfect cells differ by up to 0.04 eV, and mostly by under 0.01, so a shift of under 0.1 eV means little. Searching 61 defects again, with three times the random moves, found a lower state at 7 of their 183 stable charges (4%).", "lines": [{"line": "N 1s", "atom": "N1", "which": "the defect's own N", "neighbours_in_r²SCAN": "3 Sc at 2.07 to 2.10 Å and 1 Zr at 2.10 Å", "Bader_charge_in_r²SCAN_e": -1.73, "against": "the line of N_O(-1) in the same crystal", "shift_eV": {"r²SCAN": 0.07, "HSE06": 0.07, "PBEsol": 0.07}, "agreement_between_methods": "The three methods agree that it's within 0.1 eV of zero. They span 0.00 eV.", "parts_in_r²SCAN_eV": {"initial_state": 0.11, "screening": -0.04}, "alignment_and_images_included_in_r²SCAN_eV": -0.11, "reference_sites_in_r²SCAN": [{"neighbours": "4 Sc at 2.04 to 2.11 Å", "Bader_charge_e": -1.72}]}, {"line": "Zr 3d", "atom": "Zr2", "which": "the defect's own Zr", "neighbours_in_r²SCAN": "5 O at 2.08 to 2.38 Å and 1 N at 2.10 Å", "Bader_charge_in_r²SCAN_e": 1.95, "against": "the line of Zr_Sc(+1) in the same crystal", "shift_eV": {"r²SCAN": -2.64, "HSE06": -2.96, "PBEsol": -2.34}, "agreement_between_methods": "The three methods agree on the sign. They span 0.62 eV, or 23% of their mean size.", "parts_in_r²SCAN_eV": {"initial_state": -1.82, "screening": -0.82}, "alignment_and_images_included_in_r²SCAN_eV": -0.58, "reference_sites_in_r²SCAN": [{"neighbours": "6 O at 2.07 to 2.15 Å", "Bader_charge_e": 2.61}]}, {"line": "Sc 2p", "atom": "Sc6", "which": "the Sc whose bonds the defect changes most, or one of several such, which is on or near a site of its own, 2.1 Å from the nearest part of the defect", "neighbours_in_r²SCAN": "5 O at 2.09 to 2.18 Å and 1 N at 2.10 Å", "Bader_charge_in_r²SCAN_e": 2.02, "against": "the line of Sc on the same kind of site in the perfect crystal", "no_value": {"r²SCAN": "With the core hole, the far atoms feel about half of the usual charge or less, by a rough test of ours. So unless a filled defect level is only polarised, the valence band may have given the defect much of an electron, leaving a hole spread over the cell, whose energy this cell can't give."}}], "structure_in_r²SCAN": {"shape": "One N lies on a 4-fold site of O, with 3 Sc at 2.07 to 2.10 Å and 1 Zr at 2.10 Å. One Zr lies on a 6-fold site of Sc, with 5 O at 2.08 to 2.38 Å and 1 N at 2.10 Å. Those two atoms are 2.10 Å apart. The site of Sc that holds Zr is of kind 2 of 2, which has 6 O at 2.08 to 2.16 Å in the perfect crystal.", "largest_force_eV_per_Å": 0.02, "triplet_above_the_closed_shell_at_this_structure_and_k_point_eV": 0.73, "nearest_and_most_shifted_atoms": {"columns": "atom, x, y and z (Å from the defect's middle), Bader charge (e), and initial-state shift (eV; N 1s, O 1s, Sc 2p and Zr 3d) from its own site in the perfect crystal, or for one of the defect's own atoms from its reference", "rows": ["N1 -0.596 -0.600 0.622 -1.73 +0.11", "Zr2 0.596 0.600 -0.622 +1.95 -1.82", "Sc3 -1.575 -1.650 -0.863 +2.02 -0.82", "O4 2.083 0.012 0.716 -1.38 -0.42", "Sc5 -1.515 0.791 1.901 +2.03 -0.71", "Sc6 0.879 -1.275 1.961 +2.02 -0.84", "O7 -0.332 -0.497 -2.176 -1.37 -0.35", "O8 2.069 1.869 -1.546 -1.39 -0.34", "O9 -0.609 2.166 -1.681 -1.39 -0.28", "O10 -0.155 2.143 1.034 -1.38 -0.54", "O11 -0.269 -0.116 3.381 -1.38 -0.39", "O12 -2.532 -2.736 0.655 -1.38 -0.37", "O13 -0.168 -2.817 2.912 -1.39 -0.34", "O14 -2.901 -0.108 -1.593 -1.38 -0.42", "Sc15 -1.621 0.840 -2.991 +2.06 -0.55", "O16 -2.852 1.769 0.550 -1.39 -0.38", "Sc17 1.022 -1.917 -2.817 +1.91 -1.03", "Sc18 3.205 -1.511 -0.236 +1.91 -1.02", "Sc19 3.256 0.718 -2.856 +1.96 -0.77", "Sc20 3.396 0.826 2.007 +2.06 -0.63"]}, "references": {"N_O(-1)": "One N lies on a 4-fold site of O, with 4 Sc at 2.04 to 2.11 Å.", "Zr_Sc(+1)": "One Zr lies on a 6-fold site of Sc, with 6 O at 2.07 to 2.15 Å. The site of Sc that holds Zr is of kind 2 of 2, which has 6 O at 2.08 to 2.16 Å in the perfect crystal."}, "primitive_cell_Å": ["4.9169 4.9169 4.9169", "4.9169 -4.9169 -4.9169", "-4.9169 4.9169 -4.9169"], "supercell_matrix": [[1, 2, 1], [-2, -1, -1], [-1, 0, 1]], "nearest_image_Å": 13.9}, "run_times": ["r²SCAN relaxation in VASP, with core levels and a triplet's single point, 3 runs (160 atoms): 628 to 1,578 s each on 16 vCPUs (AMD EPYC).", "r²SCAN relaxation of the perfect cell in VASP, with core levels (160 atoms): 527 s on 16 vCPUs (AMD EPYC).", "r²SCAN single point in VASP, and its Bader charges in critic2, 4 runs (160 atoms): 238 to 498 s each on 16 vCPUs (AMD EPYC, Intel Xeon).", "r²SCAN single points without a core hole and with each, in VASP, from a semilocal warm-up, 5 runs (160 atoms): 513 to 4,502 s each on 16 vCPUs (AMD EPYC, Intel Xeon).", "HSE06 single point without a core hole, in VASP, from a semilocal warm-up, 4 runs (160 atoms): 1,832 to 2,988 s each on 16 vCPUs (AMD EPYC, Intel Xeon).", "HSE06 single point with a core hole, in VASP, from a semilocal warm-up, 5 runs (160 atoms): 1,507 to 2,514 s each on 16 vCPUs (AMD EPYC).", "PBEsol single points without a core hole and with each, in VASP, from a semilocal warm-up, 4 runs (160 atoms): 426 to 2,361 s each on 16 vCPUs (AMD EPYC, Intel Xeon).", "PBEsol single point without a core hole, in VASP, from a semilocal warm-up (160 atoms): 157 s on 16 vCPUs (AMD EPYC)."]}